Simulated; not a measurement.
{"formula": "Mn2Pd2Au3", "space_group": "C2/m", "property": "altermagnetism and spin splitting", "method": {"name": "r²SCAN", "program": "dft", "known_error": "Its classing of a given order agreed with a second analysis for all 137 antiferromagnets in our tests, so it is as sure as the calculated order and structure."}, "notes": ["In the calculated order, spins are opposed in all of the Mn–Mn pairs at 3.05 Å and in none at 3.92 Å. The real crystal's pattern can be another.", "The values leave out spin–orbit coupling.", "The remaining notes are on the crystal's structure and ground state.", "r²SCAN can give a metal moments that are too large, or that the real one lacks, and can choose the wrong order."], "caution": "The crystal's structure or ground state is in some doubt; see the notes after the results.", "values": {"is_altermagnet": false, "largest_spin_moment_within_a_sphere_μB": 4.21}, "structure": {"cell": {"a": 8.919, "b": 3.922, "c": 6.495, "beta": 99.06}, "sites": [["Mn", "4i", 0.4216, 0, 0.2736], ["Pd", "4i", 0.2831, 0, 0.8563], ["Au", "2a", 0, 0, 0], ["Au", "4i", 0.1385, 0, 0.4264]], "relaxed_in": "r²SCAN", "starting_structure": "a calculated one from the Alexandria database"}, "ground_state": {"method": "r²SCAN", "program": "dft", "energy_above_hull_meV_per_atom": 26, "magnetic_order": "antiferromagnetic"}, "notes_on_the_results": {"notes": ["It isn't an altermagnet, since a translation takes one spin's atoms to the other's, which makes the two spins' bands the same at every k-point. None of the orders that were searched is one.", "The remaining notes are on the crystal's structure and ground state.", "The crystal's relaxation moved far from the starting structure."]}}